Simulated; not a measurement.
{"material": "amorphous In₆₁Sn₃₄Si₅ oxide", "family": "amorphous oxide semiconductors", "design": {"base": "In", "second": "Sn", "second_percent": 34, "third": "Si", "third_percent": 5, "fourth": null, "fourth_percent": 0}, "nominal_atomic_percent": {"In": 22.63, "O": 62.89, "Si": 1.86, "Sn": 12.62}, "method": "One cell of this glass, which learned potentials quenched from the melt and DFT then relaxed. One cell's values scatter about the glass's. Springs kept the hot anions from pairing. So fast a quench leaves more disorder than a real glass has, and the composition may really crystallise or unmix. VASP then calculated the cells in r²SCAN+rVV10 at one k-point, without spin. A cell counts as relaxed if no force is over 0.15 eV/Å. A learned potential proposes how the ions follow a strain or a field, and directions in which it slides are pinned. That can leave one cell's modulus a fifth too high. The moduli are Voigt's averages, an upper bound. Neighbours are counted within 1.32 times the cation's usual distance to its three nearest anions, and their means are over the cations. The mean bond length averages each kind of bond's median. The formation energy is from the elements' crystals and molecules, whose runs had their own cutoff and k-meshes, with no correction. The electrons' responses are plain r²SCAN's. The spectrum is of independent electrons on a finer mesh, with the empty bands raised by HSE06's shift. Tauc's line is fitted where α is 30,000 to 200,000 per cm, and no gap is given where it ends well below the cells' lowest transitions. The index is at 633 nm, from ε∞ in a finite field, with that spectrum's dispersion.", "check_against_measurements": {"summary": "Against measurements on dense films and bulk glasses of oxides and oxynitrides, this method's mean error, and its root-mean-square error in a change, were: density 1% low and 5% (45 cases); Young's modulus 18% low and 21% (29 cases); index 1% high and 3% (34 cases); dielectric constant κ 3% low and 37% (76 cases); Tauc gap 13% low and 23% (31 cases, and 1 with no value). Over amorphous materials of all sorts, they were 1% high and 2% for 50 bond lengths, and 1% high and 13% for 53 coordination numbers. No formation energy or thermal conductivity was compared.", "properties": {"density": {"bar": "met", "least_change_taken_as_resolved": "12%"}, "Young's modulus": {"bar": "missed, with an error in a change of 21% (23% among films), against a bar of 11% and 64% for predicting no change", "least_change_taken_as_resolved": "26%"}, "refractive index": {"bar": "missed, with an error in a change of 4.1% among films, against a bar of 3.5% and 19% for predicting no change", "least_change_taken_as_resolved": "7%"}, "dielectric constant κ": {"bar": "missed, with an error in a change of 37% (45% among films), against a bar of 15% and 90% for predicting no change", "least_change_taken_as_resolved": "57%"}, "mean bond length": {"bar": "missed, with an error in a change of 2.7% among films, against a bar of 2% and 22% for predicting no change", "least_change_taken_as_resolved": "4%"}, "mean coordination number": {"bar": "missed, with an error in a change of 13% (15% among films), against a bar of 10% and 69% for predicting no change", "least_change_taken_as_resolved": "17%"}}}, "atoms_in_the_cell": {"In": 22, "O": 61, "Si": 2, "Sn": 12}, "density_g_per_cm3": 6.44, "youngs_modulus_gpa": 91.127, "mean_coordination": 5.583, "mean_bond_length_angstrom": 2.113, "formation_energy_ev_per_atom": -1.817, "bulk_modulus_gpa": 88.504, "shear_modulus_gpa": 34.3, "failures": [], "structure_from_the_learned_potential": {"cubic_cell_side_angstrom": 10.886, "positions_angstrom": {"In": [[9.447, 1.99, 2.79], [4.076, 8.077, 3.815], [1.785, 4.622, 2.848], [3.119, 9.825, 6.4], [9.164, 9.051, 3.417], [5.085, 4.788, 8.621], [4.767, 5.743, 1.46], [2.223, 0.051, 9.262], [5.679, 10.326, 9.015], [7.026, 6.539, 4.22], [7.724, 2.723, 8.474], [1.389, 8.23, 1.235], [10.845, 2.456, 8.764], [3.775, 1.643, 4.453], [4.75, 2.635, 0.074], [1.433, 1.414, 1.27], [1.394, 5.51, 7.257], [9.847, 4.455, 4.937], [1.159, 5.097, 10.641], [8.11, 5.013, 10.486], [5.978, 7.812, 6.93], [0.405, 7.49, 4.908]], "O": [[2.707, 9.193, 10.444], [0.93, 4.285, 8.817], [10.561, 4.298, 2.939], [5.217, 8.906, 10.638], [0.019, 7.183, 6.957], [3.472, 5.197, 6.986], [6.565, 6.315, 0.265], [8.444, 3.001, 4.282], [7.229, 0.79, 8.815], [3.973, 3.068, 9.011], [4.042, 0.552, 8.141], [1.012, 5.414, 5.156], [0.688, 10.166, 1.804], [9.28, 6.46, 4.318], [6.363, 3.704, 10.016], [3.459, 5.959, 3.371], [1.713, 6.191, 1.34], [7.874, 9.711, 0.087], [10.839, 8.497, 10.51], [9.308, 0.89, 0.818], [3.166, 0.973, 0.098], [7.363, 8.702, 4.482], [9.441, 4.61, 6.901], [9.958, 5.585, 0.432], [9.425, 1.633, 7.516], [7.6, 0.483, 5.756], [5.613, 0.702, 0.129], [0.503, 1.515, 3.2], [9.73, 9.788, 8.599], [8.501, 7.814, 1.897], [7.685, 5.163, 2.614], [2.255, 0.507, 5.332], [3.318, 8.672, 2.002], [5.958, 10.009, 2.154], [4.242, 8.892, 7.907], [1.829, 6.944, 8.967], [3.779, 5.803, 10.495], [5.752, 1.547, 3.755], [1.507, 9.705, 7.76], [4.992, 6.939, 5.321], [8.409, 6.165, 8.784], [8.233, 0.072, 3.044], [0.479, 0.798, 10.182], [1.814, 3.444, 1.014], [9.19, 3.296, 9.79], [6.897, 4.338, 7.468], [5.358, 6.77, 8.604], [0.036, 7.629, 2.801], [7.029, 9.32, 7.761], [1.894, 1.821, 7.971], [5.7, 7.305, 2.568], [2.216, 8.689, 4.73], [7.578, 2.429, 1.69], [4.155, 2.531, 6.383], [7.556, 6.558, 6.314], [10.607, 9.636, 4.741], [2.975, 3.52, 4.169], [3.035, 0.472, 2.689], [5.025, 3.705, 1.851], [4.759, 9.877, 4.955], [5.923, 4.579, 4.588]], "Si": [[3.494, 2.098, 7.768], [8.137, 5.477, 7.373]], "Sn": [[6.688, 3.379, 3.204], [9.578, 6.06, 2.304], [8.408, 10.771, 7.406], [6.76, 8.151, 0.979], [4.046, 4.98, 5.097], [6.549, 10.575, 4.306], [1.293, 10.541, 3.789], [7.326, 0.488, 1.194], [9.89, 10.255, 10.622], [3.757, 7.627, 9.52], [0.327, 8.312, 8.514], [4.094, 10.285, 1.129]]}}, "structure_relaxed_by_dft": {"cubic_cell_side_angstrom": 10.871, "positions_angstrom": {"In": [[9.45, 2.043, 2.752], [4.068, 8.065, 3.812], [1.786, 4.606, 2.851], [3.119, 9.814, 6.388], [9.159, 9.073, 3.379], [5.077, 4.762, 8.578], [4.767, 5.736, 1.462], [2.215, 0.041, 9.244], [5.679, 10.321, 9.007], [7.03, 6.543, 4.215], [7.712, 2.706, 8.459], [1.391, 8.213, 1.243], [10.826, 2.449, 8.736], [3.77, 1.636, 4.445], [4.712, 2.643, 0.08], [1.434, 1.414, 1.263], [1.364, 5.488, 7.242], [9.833, 4.432, 4.929], [1.203, 5.089, 10.622], [8.091, 4.985, 10.492], [5.988, 7.795, 6.938], [0.394, 7.482, 4.901]], "O": [[2.69, 9.167, 10.428], [0.945, 4.261, 8.808], [10.542, 4.261, 2.915], [5.206, 8.891, 10.626], [10.868, 7.172, 6.942], [3.453, 5.194, 6.979], [6.544, 6.307, 0.252], [8.425, 2.993, 4.281], [7.264, 0.768, 8.847], [3.938, 3.065, 9.001], [4.045, 0.553, 8.121], [1.01, 5.399, 5.138], [0.663, 10.152, 1.807], [9.274, 6.421, 4.314], [6.337, 3.688, 9.99], [3.457, 5.957, 3.367], [1.69, 6.172, 1.368], [7.871, 9.695, 0.1], [10.822, 8.48, 10.505], [9.297, 0.91, 0.805], [3.16, 0.959, 0.091], [7.378, 8.708, 4.477], [9.472, 4.604, 6.906], [9.956, 5.566, 0.422], [9.421, 1.624, 7.47], [7.473, 0.506, 5.812], [5.607, 0.717, 0.126], [0.508, 1.525, 3.196], [9.727, 9.78, 8.591], [8.486, 7.798, 1.893], [7.674, 5.154, 2.593], [2.238, 0.521, 5.341], [3.318, 8.658, 1.997], [5.955, 10.006, 2.15], [4.246, 8.881, 7.898], [1.82, 6.923, 8.942], [3.741, 5.797, 10.495], [5.742, 1.553, 3.734], [1.51, 9.664, 7.745], [4.988, 6.943, 5.329], [8.416, 6.15, 8.793], [8.227, 0.101, 3.045], [0.477, 0.793, 10.165], [1.857, 3.434, 1.007], [9.181, 3.276, 9.779], [6.911, 4.326, 7.44], [5.344, 6.742, 8.594], [0.026, 7.629, 2.802], [7.046, 9.287, 7.783], [1.882, 1.805, 7.939], [5.7, 7.308, 2.572], [2.205, 8.675, 4.727], [7.559, 2.451, 1.669], [4.162, 2.54, 6.372], [7.571, 6.551, 6.309], [10.578, 9.637, 4.748], [2.972, 3.512, 4.169], [3.028, 0.467, 2.685], [5.018, 3.704, 1.856], [4.739, 9.882, 4.932], [5.91, 4.591, 4.576]], "Si": [[3.482, 2.095, 7.75], [8.156, 5.47, 7.373]], "Sn": [[6.677, 3.381, 3.203], [9.573, 6.046, 2.29], [8.403, 10.748, 7.388], [6.75, 8.138, 0.973], [4.036, 4.984, 5.093], [6.538, 10.57, 4.295], [1.275, 10.543, 3.797], [7.318, 0.506, 1.188], [9.878, 10.24, 10.617], [3.749, 7.61, 9.502], [0.314, 8.289, 8.506], [4.094, 10.275, 1.134]]}}, "run_times": ["melt and quench on the learned potential PET-MAD-S 1.6 (with VASP's single points, to correct its pressure), 6 runs (97 to 102 atoms): 2,805 to 6,987 s each on 16 vCPUs (AMD EPYC, Intel Xeon).", "r²SCAN+rVV10 relaxation in VASP, 6 runs (97 to 102 atoms): 468 to 1,943 s each on 16 vCPUs (AMD EPYC, Intel Xeon).", "r²SCAN response to a field in VASP, 4 runs (97 to 102 atoms): 1,781 to 3,094 s each on 16 vCPUs (AMD EPYC).", "r²SCAN+rVV10 force constants in VASP, 4 runs (97 to 102 atoms): 503 to 1,367 s each on 16 vCPUs (AMD EPYC, Intel Xeon).", "r²SCAN+rVV10 elastic constants in VASP, 6 runs (97 to 102 atoms): 1,019 to 2,335 s each on 16 vCPUs (AMD EPYC, Intel Xeon).", "HSE06 levels in VASP, 4 runs (97 to 102 atoms): 129 to 222 s each on 16 vCPUs (AMD EPYC, Intel Xeon).", "r²SCAN optical spectrum in VASP, 4 runs (97 to 102 atoms): 1,066 to 2,049 s each on 16 vCPUs (AMD EPYC)."]}